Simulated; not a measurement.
{"formula": "CsNa2NpO5", "space_group": "Immm", "property": "relaxed structure and formation energy", "method": {"name": "r²SCAN", "program": "dft", "known_error": "On compounds of Pa to Cm in our tests, with or without rVV10, it missed over 50 measured formation enthalpies by 0.07 to 0.08 eV per atom and 147 volumes by 2.2% on average."}, "notes": ["A learned potential took the relaxation's first steps, and DFT finished it. No distortion of lower symmetry was looked for, except any that an order of spins or orbitals brings, so the crystal may be unstable against one.", "The values with spin–orbit coupling rest on a further run, with no atom moved. All the others leave it out. With Pa to Cm we haven't tested the coupling's effect on the formation energy against measurement, and it can differ much between functionals and between programs.", "The hull is built from a list of measured and predicted phases of these elements, in the same method. Most of those were relaxed by a learned potential and then loosely by DFT, which in a few left the potential's cell as it was.", "In our tests the cohesive energies of Th to Cm missed by up to 1 eV per atom.", "A label such as O1 counts that element's sites, in the structure's order.", "The formation energy is relative to bcc Cs, bcc Na, α-Np and O₂ molecules.", "Our list of phases has no other structure of this formula, so none was compared.", "Neptunium has no stable isotope, so this crystal is radioactive.", "Where empty 5f levels set the gap, that in r²SCAN can be far narrower than a hybrid functional's, and we haven't tested it against measurement.", "With spin–orbit coupling a gap in r²SCAN is usually too narrow, so it needn't be nearer the real one than the gap without."], "caution": "Some of these results are doubtful; see the notes after them.", "structure": {"cell": {"a": 4.429, "b": 6.319, "c": 10.522}, "sites": [["Cs", "2a", 0, 0, 0], ["Na", "4j", 0.5, 0, 0.2731], ["Np", "2c", 0.5, 0.5, 0], ["O", "2d", 0.5, 0, 0.5], ["O", "8l", 0, 0.2118, 0.3676]], "relaxed_in": "r²SCAN", "before_relaxation": {"source": "a calculated one from the Alexandria database", "space_group": "Immm", "cell": {"a": 4.443, "b": 6.391, "c": 10.775}, "sites": [["Cs", "2a", 0, 0, 0], ["Na", "4j", 0.5, 0, 0.2729], ["Np", "2c", 0.5, 0.5, 0], ["O", "2d", 0.5, 0, 0.5], ["O", "8l", 0, 0.2126, 0.3695]]}}, "values": {"formation_energy_eV_per_atom": -2.378, "energy_above_hull_meV_per_atom": 30, "cohesive_energy_eV_per_atom": 4.76, "band_gap_eV": 1.21, "gap_is_direct": false, "least_direct_gap_eV": 1.26, "density_g_per_cm3": 5.59, "volume_Å3_per_atom": 16.36, "magnetic_order": "none", "formation_energy_with_spin_orbit_eV_per_atom": -2.417, "band_gap_with_spin_orbit_eV": 0.87, "least_direct_gap_with_spin_orbit_eV": 0.97, "dimensions_of_bonding": 3, "is_polar": false, "nearest_neighbours_Å": {"Np–O": 1.93, "Na–O": 2.35, "Cs–O": 3.16}, "neighbours": {"Cs": "10 O (2 at 3.16 and 8 at 3.19 Å)", "Na": "7 O (2 at 2.35, 1 at 2.39 and 4 at 2.77 Å)", "Np": "6 O (4 at 1.93 and 2 at 2.21 Å) [NpO₆ octahedron, uneven bonds]", "O1": "2 Np at 2.21 Å, 2 Na at 2.39 Å and 2 Cs at 3.16 Å", "O2": "1 Np at 1.93 Å, 3 Na (1 at 2.35 and 2 at 2.77 Å) and 2 Cs at 3.19 Å"}, "shortest_distances_of_other_pairs_Å": {"Na–Np": 3.26, "Cs–Na": 3.63, "Cs–Np": 3.86, "Na–Na": 3.89}, "lowest_mixture_of_other_formulas": [{"formula": "Na5NpO6", "space_group": "C2/m", "share_of_atoms": 0.424, "formation_energy_eV_per_atom": -2.271, "structure_is_from": "the Materials Project"}, {"formula": "Cs2NpO4", "space_group": "I4/mmm", "share_of_atoms": 0.371, "formation_energy_eV_per_atom": -2.701, "structure_is_from": "the Materials Project"}, {"formula": "Na2NpO4", "space_group": "Pbam", "share_of_atoms": 0.159, "formation_energy_eV_per_atom": -2.678, "structure_is_by_analogy": true}, {"formula": "Cs(O2)4", "space_group": "Immm", "share_of_atoms": 0.045, "formation_energy_eV_per_atom": -0.352, "structure_is_by_analogy": true}], "energy_above_that_mixture_meV_per_atom": 30}, "notes_on_the_results": {"notes": ["In a separate calculation of its elastic constants at 0 K, a strain lowered the structure's energy, so it came out mechanically unstable. These values are for it undistorted.", "Through its 7 O, Na shares faces with 2 Np, edges with 6 Na, and corners with 1 Na and 2 Np. Through its 6 O, Np shares faces with 4 Na, and corners with 4 Na and 2 Np (Np–O–Np 180°). That count leaves out Cs.", "No moments survive from a start with parallel spins.", "The band gap is indirect, from Γ to the zone-boundary point k = (0.5, 0, 0.5). The least direct gap lies at Γ. Here k is in the reciprocal axes of the conventional cell."]}, "run_times": {"relaxation_and_ground_state": ["The learned potential PET-OMat, first guess at the structure, which DFT may not use (9 atoms): 7 s on 4 vCPUs (Intel Xeon).", "r²SCAN single point, 3 runs (9 atoms): from 9 s (48 k-points) to 24 s (300 k-points) on 4 vCPUs (Intel Xeon), summing to 54 s.", "r²SCAN single point (9 atoms, 72 k-points, spin-polarised): 27 s on 16 vCPUs (Intel Xeon).", "r²SCAN relaxation (9 atoms, 72 k-points, 6 steps): 43 s on 4 vCPUs (Intel Xeon).", "r²SCAN single point with band energies, 2 runs (9 atoms, 72 k-points): 10 s (bands at 19 k-points) and 18 s (bands at 96 k-points) on 4 vCPUs (Intel Xeon).", "r²SCAN+SOC single point with band energies (9 atoms, 48 k-points, bands at 11 k-points): 43 s on 4 vCPUs (Intel Xeon).", "r²SCAN+SOC single point with band energies (9 atoms, 48 k-points, with a search for the band edges over many further k-points): 51 s on 16 vCPUs (Intel Xeon).", "Together these used 32 vCPU-minutes."]}}